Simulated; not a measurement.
{"formula": "WMo3", "space_group": "R-3m", "property": "electron–phonon coupling and superconductivity", "method": {"name": "Harmonic phonons and their coupling to the electrons by linear response in PBEsol, with spin–orbit coupling, and then the isotropic Eliashberg equations, with an assumed μ* of 0.13, the conventional value (arXiv:cond-mat/9604124), which we take at the phonons' root mean square energy", "program": "dft", "known_error": "In our tests on 11 heavy superconductors it gave 0.4 to 3.4 times the measured transition temperatures, and typically 0.8 times."}, "notes": ["The mesh of phonons stands for a supercell 11 Å wide. The electrons' smearing of 0.4 eV, with which the phonons were calculated, can hide a weak charge-density wave. For the sums over the Fermi surface, the phonons and their coupling were interpolated onto a much denser mesh.", "A transition temperature of zero means that none was found down to 0.1 K.", "Our own script gets the gap at 0 K, which is Δ and not 2Δ, from the isotropic transition by Mitrović's fit, the coherence length from that gap, and the penetration depth from λ and the plasma energy, as means over directions for a crystal without defects.", "It's in PBEsol since we don't run r²SCAN's linear response with spin–orbit coupling."], "caution": "Some of these results are doubtful; see the notes after them.", "structure": {"cell": {"a": 8.925, "c": 2.734}, "sites": [["W", "3a", 0, 0, 0], ["Mo", "9e", 0.5, 0, 0]], "relaxed_in": "r²SCAN", "starting_structure": "a calculated one from the Alexandria database"}, "values": {"electron_phonon_coupling_lambda": 0.38, "lambda_by_the_element_that_moves": {"W": 0.09, "Mo": 0.29}, "three_lowest_branches_share_of_lambda_percent": 23, "most_strongly_coupled_share_of_the_zone_that_gives_half_of_lambda_percent": 37, "superconducting_temperature_K": 0.27, "superconducting_temperature_at_other_mu_star_K": {"0.10": 0.72, "0.16": 0}, "superconducting_temperature_anisotropic_K": 0.37, "superconducting_temperature_by_mcmillans_formula_K": 0.3, "superconducting_temperature_by_allen_and_dynes_formula_K": 0.3, "superconducting_gap_meV": 0.041, "london_penetration_depth_nm": 29, "coherence_length_nm": 3200, "sommerfeld_coefficient_with_phonon_enhancement_mJ_per_K2_per_mol_of_formula_units": 7.0, "states_of_both_spins_at_fermi_level_per_eV_per_atom": 0.54, "plasma_energy_eV": 8.1, "root_mean_square_fermi_speed_1e6_m_per_s": 0.85, "coupling_weighted_logarithmic_mean_phonon_energy_meV": 22, "coupling_weighted_root_mean_square_phonon_energy_meV": 24, "lambda_times_mean_square_phonon_energy_meV2": 210, "phonon_energy_below_which_half_of_lambda_lies_meV": 23, "highest_phonon_energy_meV": 34}, "ground_state": {"method": "r²SCAN", "program": "dft", "energy_above_hull_meV_per_atom": 4, "magnetic_order": "none"}, "notes_on_the_results": {"notes": ["The values aren't for the structure given, but for the one to which it relaxes again in PBEsol without spin–orbit coupling, where its volume is 1.9% smaller.", "The anisotropic transition temperature is from equations that let the gap vary over the Fermi surface, and follow the density of states away from the Fermi level. At a quarter of that temperature, the middle 90% of the states at the Fermi level have gaps of 0.024 to 0.067 meV, a spread of 86% of their mean. With a transition under 1 K, that spread is unsure, and isn't among the values.", "With an eighth of the points on the mesh for the Fermi surface, λ comes out within 1%, and the transition within 0.1 K. The full mesh's density of states is within 3% of the converged one. The phonons' own mesh wasn't refined. At q = (0, 1, 0.5) and q = (0.5, 0, 0.5) in the reciprocal axes of the cell that is given, where a distortion would double the primitive cell, the phonons are merely interpolated, so an instability there could be missed."]}, "run_times": {"this_property": ["PBEsol single point (4 atoms, 160 k-points): 5 s on 4 vCPUs (Intel Xeon).", "PBEsol relaxation (4 atoms, 686 k-points, 5 steps): 9 s on 4 vCPUs (Intel Xeon).", "PBEsol relaxation (4 atoms, 3,456 k-points, 5 steps): 10 s on 16 vCPUs (AMD EPYC).", "PBEsol+SOC DFPT electron–phonon coupling with its ground state, Boltzmann resistivity and Eliashberg equations (4 atoms, 540 k-points, 20-point q-mesh, 10,240-point fine k- and q-mesh): 55 min on 60 vCPUs (Intel Xeon).", "Together these used 55 vCPU-hours."]}}